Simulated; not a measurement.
{"formula": "Ni2TaAl", "space_group": "Fm-3m", "property": "relaxed structure and ground state", "method": {"name": "PBE", "program": "VASP 6.6.1", "in_general": "The crystal is relaxed with density functional theory in VASP, a plane-wave PAW code, using PBE, a GGA functional, with spin. DFT starts from a learned potential's guess (PET-MAD or PET-OMat) where that lies near the starting structure, and from the starting structure too where the guess goes far. A few collinear magnetic orders are tried wherever a moment survives, and the relaxation keeps the starting symmetry unless such an order lowers it. All this is at 0 K, for perfectly ordered crystals, without zero-point energy, spin–orbit coupling, a Hubbard U or long-range dispersion forces. VASP gives the energies, forces and stresses, and our own optimiser moves the atoms and the cell, with the stress corrected for the finite cutoff."}, "structure": {"cell": {"a": 5.987}, "sites": [["Ni", "8c", 0.25, 0.25, 0.25], ["Ta", "4a", 0, 0, 0], ["Al", "4b", 0.5, 0.5, 0.5]], "relaxed_in": "PBE", "starting_structure": "a calculated one from the Materials Project", "before_relaxation": {"space_group": "Fm-3m", "cell": {"a": 5.935}, "sites": [["Ni", "8c", 0.25, 0.25, 0.25], ["Ta", "4a", 0, 0, 0], ["Al", "4b", 0.5, 0.5, 0.5]]}}, "values": {"volume_Å3_per_atom": 13.41, "density_g_per_cm3": 10.07, "formation_energy_eV_per_atom": -0.465, "band_gap_eV": 0.0, "magnetic_order": "none"}, "notes_on_the_results": {"notes": ["Relaxed Ni₂TaAl: space group Fm-3m, 4 atoms in the primitive cell, 13.41 Å³ per atom, 10.07 g/cm³", "Neighbours: Ni has 4 Ta at 2.59 Å, 4 Al at 2.59 Å and 6 Ni at 2.99 Å. Ta has 8 Ni at 2.59 Å and 6 Al at 2.99 Å. Al has 8 Ni at 2.59 Å and 6 Ta at 2.99 Å.", "Formation energy: −0.465 eV per atom, from ferromagnetic fcc Ni (space group Fm-3m), bcc Ta (space group Im-3m) and fcc Al (space group Fm-3m).", "Magnetism: no moments. No lower state came from starting with parallel spins.", "Band gap (PBE): none, so it is a metal. The density of states at the Fermi level, averaged over about 0.1 eV, is 0.56 per eV per atom."]}, "run_times": {"this_calculation": ["VASP, PBE single point, 3 runs (4 atoms, light settings): from 15 s (432 k-points) to 23 s (432 k-points, spin-polarised) on 16 vCPUs (AMD EPYC), summing to 61 s.", "The learned potential PET-OMat, finite-difference Hessian to precondition DFT's relaxation, 2 runs (4 atoms): 9 s each on 4 vCPUs (Intel Xeon).", "VASP, PBE relaxation, 2 runs (4 atoms): 27 s (7×7×7 k-mesh, 2 steps) and 56 s (2,000 k-points, 4 steps) on 16 vCPUs.", "VASP, PBE single point with band energies (4 atoms, 9×9×9 k-mesh, bands at 83 k-points): 22 s on 16 vCPUs (Intel Xeon).", "Together these used 45 vCPU-minutes."]}}